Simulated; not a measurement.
{"formula": "Sr2Ta2O7", "space_group": "C2/m", "property": "band gap", "method": {"name": "HSE06, without phonons or spin–orbit coupling, but for the values that name the coupling", "program": "dft"}, "notes": ["The change that spin–orbit coupling makes to the gap is from HSE06 made self-consistent with it.", "Coordinates of k are in the reciprocal axes of the conventional cell."], "caution": "The crystal's structure or ground state is in some doubt; see the notes after the results.", "values": {"band_gap_eV": 6.13, "gap_type": "indirect", "valence_top_at": "zone-boundary point k = (0, 1, 0)", "conduction_bottom_at": "Γ", "least_direct_gap_eV": 6.35, "least_direct_gap_at": "Γ", "band_gap_with_spin_orbit_eV": 6.13, "least_direct_gap_with_spin_orbit_eV": 6.31}, "measured": ["Measured on Sr2Ta2O7 (Cmcm): band gap 4.6 eV.", "Measured on Sr2Ta2O7 (Cmcm): band gap 4.6 eV (powder).", "Measured on Sr2Ta2O7 (Cmcm): band gap 4.5 eV.", "Measured on Sr2Ta2O7 (Cmcm): band gap 4.55 eV (powder)."], "structure": {"cell": {"a": 6.824, "b": 10.348, "c": 5.676, "beta": 101.97}, "sites": [["Sr", "4g", 0, 0.3138, 0], ["Ta", "4i", 0.2509, 0, 0.3928], ["O", "2c", 0, 0, 0.5], ["O", "4i", 0.4347, 0, 0.6979], ["O", "8j", 0.2231, 0.1491, 0.213]], "relaxed_in": "r²SCAN", "starting_structure": "a calculated one from the Alexandria database"}, "ground_state": {"method": "r²SCAN", "program": "dft", "energy_above_hull_meV_per_atom": 109, "band_gap_eV": 5.09, "band_gap_with_spin_orbit_eV": 5.03, "magnetic_order": "none"}, "notes_on_the_results": {"notes": ["The remaining notes are on the crystal's structure and ground state.", "The crystal lies 109 meV per atom above another structure of this formula, one from the Materials Project in space group Cmc2_1."], "on_the_method": {"known_error": "In our tests on 35 oxides of early transition metals to which it gave over 4 eV, HSE06's gap was always wider than the measured one, mostly an edge of absorption, by 1.0 eV on average."}}, "run_times": {"this_property": ["HSE06 single point with band energies, 2 runs (11 atoms): 13 s (3×3×3 k-mesh, bands at 3 k-points) and 16 s (30 k-points, bands at 9 k-points) on 16 vCPUs (AMD EPYC).", "HSE06+SOC single point with band energies (11 atoms, 3×3×3 k-mesh, bands at 3 k-points): 62 s on 16 vCPUs (AMD EPYC).", "Together these used 24 vCPU-minutes."]}}